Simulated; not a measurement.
{"formula": "CaZn2(PO4)2", "space_group": "P-1", "property": "electronic permittivity and Born charges", "method": {"name": "HSE06 perturbation theory, with the ions held, on the structure from r²SCAN", "program": "dft", "known_error": "In our tests of HSE06 on 19 crystals without moments, the electronic permittivity was typically 2% from the measured one, and at worst 35% too low."}, "notes": ["The indices and the reflectance, at normal incidence, hold well below the gap and above the vibrations, and the polarisability is by Clausius and Mossotti's relation. A single permittivity is a mean over directions, and the single index and the reflectance follow from the mean electronic permittivity. The principal indices are listed lowest first, and the birefringence is their spread.", "Tensors have x along a and y in the plane of a and b, and a Born tensor is that of the atom at its site's listed position, with a row for each direction of the field. An element's sites are numbered in the structure's order.", "The structure's stability wasn't tested in HSE06.", "The remaining notes are on the crystal's structure and ground state.", "The gap in r²SCAN is typically 20 to 30% too narrow, by our tests."], "values": {"electronic_permittivity": 2.65, "refractive_index": 1.63, "principal_refractive_indices": [1.607, 1.632, 1.643], "birefringence": 0.036, "reflectance_below_the_gap": 0.057, "electronic_polarisability_Å3_per_formula_unit": 13.9, "electronic_permittivity_tensor": [[2.67, -0.04, -0.01], [-0.04, 2.63, -0.04], [-0.01, -0.04, 2.64]], "born_charges_e": [{"site": "Ca", "mean": 2.51, "tensor": [[2.5, 0.02, -0.01], [0.15, 2.46, -0.04], [-0.11, -0.11, 2.55]]}, {"site": "Zn1", "mean": 2.15, "tensor": [[2.12, 0.03, -0.08], [-0.27, 2.11, -0.11], [0.04, 0.13, 2.22]]}, {"site": "Zn2", "mean": 2.17, "tensor": [[2.23, -0.07, -0.07], [-0.27, 2.15, -0.15], [0.03, -0.15, 2.12]]}, {"site": "P1", "mean": 3.39, "tensor": [[3.56, -0.4, 0.15], [0.26, 3.41, -0.09], [-0.02, -0.34, 3.21]]}, {"site": "P2", "mean": 3.42, "tensor": [[3.45, -0.2, 0.04], [0.14, 3.24, 0.28], [-0.04, 0.11, 3.55]]}, {"site": "O1", "mean": -1.71, "tensor": [[-2.36, -0.26, -0.07], [-0.31, -1.38, 0.21], [-0.12, 0.21, -1.39]]}, {"site": "O2", "mean": -1.67, "tensor": [[-1.29, 0.05, 0.15], [-0.15, -2.51, 0.13], [0.18, 0.14, -1.22]]}, {"site": "O3", "mean": -1.72, "tensor": [[-1.51, 0.26, 0.26], [0.18, -1.71, -0.47], [0.25, -0.33, -1.94]]}, {"site": "O4", "mean": -1.72, "tensor": [[-1.57, 0.37, -0.26], [0.34, -1.24, 0.2], [-0.29, 0.2, -2.35]]}, {"site": "O5", "mean": -1.65, "tensor": [[-1.67, -0.26, 0.33], [-0.28, -1.43, 0.37], [0.4, 0.46, -1.84]]}, {"site": "O6", "mean": -1.69, "tensor": [[-2.58, -0.19, -0.03], [-0.33, -1.3, 0.28], [0.02, 0.28, -1.19]]}, {"site": "O7", "mean": -1.78, "tensor": [[-1.08, 0.08, -0.17], [0.13, -1.76, -0.56], [-0.14, -0.49, -2.5]]}, {"site": "O8", "mean": -1.69, "tensor": [[-1.8, 0.57, -0.25], [0.43, -2.05, -0.04], [-0.2, -0.1, -1.22]]}]}, "structure": {"cell": {"a": 4.963, "b": 8.411, "c": 8.955, "alpha": 113.74, "beta": 102.32, "gamma": 94.29}, "sites": [["Ca", "2i", 0.2236, 0.2319, 0.0552], ["Zn", "2i", 0.1631, 0.4213, 0.7156], ["Zn", "2i", 0.3795, 0.11, 0.4134], ["P", "2i", 0.1101, 0.7802, 0.6932], ["P", "2i", 0.3144, 0.7071, 0.1785], ["O", "2i", -0.0073, 0.6697, 0.1471], ["O", "2i", 0.0094, 0.3857, 0.293], ["O", "2i", 0.0405, 0.9395, 0.8299], ["O", "2i", 0.0588, 0.2259, 0.4792], ["O", "2i", 0.3793, 0.7539, 0.0425], ["O", "2i", 0.4243, 0.7876, 0.7025], ["O", "2i", 0.4352, 0.8674, 0.3556], ["O", "2i", 0.4365, 0.5495, 0.1948]], "relaxed_in": "r²SCAN", "starting_structure": "a calculated one from the Materials Project"}, "ground_state": {"method": "r²SCAN", "program": "dft", "energy_above_hull_meV_per_atom": 0, "magnetic_order": "none"}, "run_times": {"this_property": ["HSE06 single point (26 atoms, 12 k-points): 17 s on 16 vCPUs (AMD EPYC).", "HSE06 DFPT permittivity and Born charges with their ground state (26 atoms, 12 k-points): 6.2 min on 16 vCPUs (AMD EPYC).", "Together these used 1.7 vCPU-hours."]}}